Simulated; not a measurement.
{"film": "amorphous In–Zn oxide (In:Zn = 1:1)", "defect": "one H in an oxygen vacancy", "method": "Plane-wave PAW DFT in VASP 6.6.1, with the potentials In_d, Ga_d_GW, Zn, O and H, at 450 eV, in a periodic amorphous cell of about 72 metal atoms, made self-consistent at the one k-point (¼, ¼, ¼). Each run begins with a rough one in PBEsol, which in a charged cell gives a BRMIX warning, as it starts from neutral atoms. Every run is a single point at a structure that r²SCAN relaxed in our DFT code, in a cell that a learned potential had quenched. A defect's structure is a minimum from a search about one site. It needn't be the lowest there, nor its charge the stable one. The cell has one defect for about 100 O, and a uniform background cancels any charge. Its O are matched to the perfect film's by the least movement, which also names any vacant site, and a distance from the defect is from the nearest of that site and its H. r²SCAN and LAK are meta-GGAs, and HSE06 is a screened hybrid. A shift is a core electron's binding energy, as XPS sees it, less its element's mean in the perfect cell. An initial-state shift has no hole, and is that of the depth of r²SCAN's 1s level, for the metals too. A shift with the hole comes from the cost in total energy of taking an electron from one atom's O 1s, In 3d, Ga 2p or Zn 2p shell and out of the cell, while the valence electrons relax, without spin, and the atoms and the other core electrons are held. That cost less the 1s level's depth is set against its mean over eight O, or two atoms of that metal, drawn at random from the perfect cell, and the difference is added to the initial-state shift. A defect's cell is aligned with the perfect one on the levels of the half of the atoms that lie furthest from the defect. The atoms described are any hydroxyl's O, the nearest metal to any H on metal and, where electrons are trapped, the nearby metal or pair of metals whose spheres gain most s electrons in r²SCAN. Beside an H, those must also match the metals that hold the electrons in our DFT code. If that leaves no O or no metal, the most changed one is added, which is that within 4 Å whose 1s level the defect moves most, up or down. In, Ga and Zn count as bonded to O within 2.65, 2.35 and 2.5 Å, and to H within 2.45, 2.2 and 2.25, and H to O within 1.3.", "film's_making": "The film is modelled by 7 cubic, periodic and stoichiometric cells of 162 atoms, with no surface and no hydrogen of their own. A learned potential cooled each from a melt, at 10 K/ps from 1,900 to 700 K, at no pressure. 5 more of this film's cells were dropped for beginning to crystallise. r²SCAN relaxed the cells to zero pressure, though a cube keeps a shear stress of about 1 GPa, and aged them: it put a vacancy (neutral, and +2) or a proton at each O, or a hydride beside each metal atom, relaxed, undid that and relaxed again, and kept any form that was over 0.04 eV lower with no O–O or metal–metal bond. A wider search can still find lower ones. A sputtered or ALD film isn't made so, and its structure may differ.", "known_errors": "An initial-state shift can have the wrong sign beside a defect: in our first 450 or so defects, r²SCAN's hole added 0.4 to 1.0 eV at a hydroxyl, and took 0.3 to 1.0 eV from a metal with trapped electrons, 0.2 ± 0.1 from a hydride's metal and 0.1 ± 0.2 from an O beside a vacancy. Beside a charged defect that was alone, with no free carriers, the shifts would be roughly 0.2 eV higher for each positive charge and lower for each negative one, which can be 100% of them, and that isn't added. The few drawn atoms leave the zero of the shifts with a hole unsure by about 0.04 eV, or 8% of a shift of 0.5 eV. In five defects' cells, a cutoff of 600 eV or four k-points moved r²SCAN's shifts by at most 0.01 eV, or 2% of their mean size. Between gases, such shifts were within about 5% of those of PySCF with all electrons, though each metal had only two or three gases. No larger cell was tried, and no second code has repeated a film.", "lab_check": "Against hydroxyls' measured O 1s shifts in eight crystalline hydroxides and oxyhydroxides, r²SCAN's were 14% (0.16 eV) off on average, mostly too small, which passes our bar of 25%. LAK's and HSE06's were 12% off. In amorphous InGaZnO₄, ZnGa₂O₄ and ZnAl₂O₄, seven separations of O 1s from a metal's line, less the same in that metal's own oxide, were 92% (0.23 eV) off in r²SCAN, which misses that bar, though the sources themselves scatter by 0.1 to 0.3 eV. The shifts of metal–metal bonds in GaSe and InSe had the right sign and were 33% too small, but are too few for a test. No shift at a vacancy or a hydride was checked.", "series": "XPS shifts: single H atoms in oxygen vacancies in amorphous In–Zn oxide (In:Zn = 1:1)", "cell": {"name": "cell 7, site 131", "atoms_with_no_defect": "In36 Zn36 O90", "side_Å": 12.81, "film's_density_g/cm³": 6.32}, "charge": "−1", "hydrogen_is": "H on metal", "metals_about_the_vacant_site_in_the_perfect_film": "In3Zn", "atoms_within_4_Å_of_the_defect_or_described_below,_by_their_numbers_in_this_cell,_xyz_in_Å": "the vacant site: 3.25 1.08 0.33; H 161: 0.00 0.00 0.00; Zn 57: 3.47 -0.51 0.38; In 28: -0.46 0.05 -1.76; In 24: 2.67 1.56 -1.37; In 34: 4.25 2.14 1.61; In 25: 0.01 -2.05 0.35; O 109: 1.27 1.87 0.35; In 5: 1.04 0.44 1.94; Zn 40: -0.61 2.34 0.05; O 113: -1.95 -1.46 -0.35; O 78: 3.01 0.68 2.78; O 117: -0.84 -1.01 2.20; O 135: 3.30 -0.64 -1.63; O 126: 1.85 -1.40 1.21; O 114: 0.56 -1.93 -1.73; O 145: -1.80 1.72 -1.37; O 121: -2.04 1.78 1.29; In 10: -2.74 -0.27 1.25; O 111: 5.26 3.46 0.12; O 134: 2.60 3.64 -1.41; O 86: 2.78 3.61 2.19; O 128: 4.85 -1.56 1.20; O 100: 1.12 1.06 -2.82; O 112: 5.94 0.75 2.17; O 159: 4.75 1.87 -2.51; In 3: 1.95 4.22 0.44; Zn 39: 4.65 -0.51 3.28; O 157: 0.16 1.77 3.31; O 75: -1.65 -0.57 -3.36; In 15: 4.98 -0.21 -2.81; O 122: 6.37 -0.69 -1.15; Zn 45: 2.39 -2.31 -2.21", "about_this_form": ["A wider search in r²SCAN has since found a lower form at this site and charge.", "In r²SCAN this form's highest filled level lies over the conduction edge or within 0.3 eV of it, so in a larger cell the band may take its electrons.", "Its H is bonded as at charge +1, and metals nearby trap the two further electrons. Except in Ga-rich films with no In, such forms nearly always lie over their site's form at +1 in HSE06, even with the Fermi level at the conduction edge."], "atoms": [{"line": "O 1s of atom 86", "is": "the most changed O within 4 Å", "neighbours_(and_how_many_O_each_metal_has)": "Zn at 1.88 Å (4 O), In at 2.03 Å (5 O), In at 2.16 Å (5 O)", "from_the_defect_Å": 3.18, "in_the_perfect_film": "Zn at 1.89 Å (4 O), In at 2.03 Å (4 O), In at 2.21 Å (6 O), In at 2.48 Å (6 O)", "moved_from_there_Å": 0.7, "initial-state_shift_in_r²SCAN_eV": -0.38, "of_which_the_change_from_the_perfect_film_eV": -0.59, "shift_with_the_hole_eV": {"r²SCAN": -0.41, "LAK": -0.44, "HSE06": -0.48}}, {"line": "In 3d of atom 28", "is": "the nearest metal to an H on metal", "neighbours": "O at 2.09, 2.15, 2.18, 2.23 and 2.55 Å; H at 1.82 Å; nearest metal Zn at 2.80 Å", "from_the_defect_Å": 1.82, "in_the_perfect_film": "O at 2.10, 2.13, 2.20, 2.21, 2.24 and 2.32 Å; nearest metal Zn at 2.79 Å", "moved_from_there_Å": 0.14, "initial-state_shift_in_r²SCAN_eV": 0.1, "of_which_the_change_from_the_perfect_film_eV": 0.12, "shift_with_the_hole_eV": {"r²SCAN": -0.08, "LAK": -0.07, "HSE06": -0.1}}, {"line": "In 3d of atom 34", "is": "a metal with a share of the trapped electrons", "neighbours": "O at 2.16, 2.18, 2.23, 2.24 and 2.25 Å; nearest metal Zn at 2.92 Å", "from_the_defect_Å": 1.94, "in_the_perfect_film": "O at 2.08, 2.11, 2.18, 2.21, 2.23 and 2.27 Å; nearest metal Zn at 2.91 Å", "moved_from_there_Å": 0.13, "s_electrons_gained_in_r²SCAN": 0.06, "initial-state_shift_in_r²SCAN_eV": 0.01, "of_which_the_change_from_the_perfect_film_eV": 0.39, "shift_with_the_hole_eV": {"r²SCAN": -0.68, "LAK": -0.74, "HSE06": -0.82}}], "other_atoms_within_4_Å": {"columns": "the atom (and its neighbours), its distance from the defect in Å, its initial-state shift in r²SCAN, and the change in that from the perfect film, in eV", "rows": ["Zn 57 (3 O, was 4 O) 1.60 0.88 0.67", "In 24 (5 O, was 6 O) 1.86 0.44 0.31", "In 25 (5 O and 1 H, was 5 O) 2.08 -0.09 0.04", "O 109 (In3Zn) 2.14 -0.09 -0.25", "In 5 (5 O and 1 H, was 6 O) 2.25 0.43 0.32", "Zn 40 (4 O) 2.41 0.31 0.11", "O 113 (In4) 2.46 0.13 -0.12", "O 78 (In2Zn2) 2.49 0.04 0.33", "O 117 (In4, was In3) 2.56 0.27 0.51", "O 135 (In2Zn2) 2.61 0.45 0.12", "O 126 (In2Zn2) 2.62 0.26 0.06", "O 114 (In2Zn2) 2.65 0.05 -0.04", "O 145 (InZn2, was In2Zn2) 2.84 -0.29 0.03", "O 121 (In3Zn) 3.00 0.39 0.14", "In 10 (6 O) 3.03 0.42 0.29", "O 111 (In2Zn) 3.12 -0.43 -0.13", "O 134 (In3) 3.16 -0.34 -0.23", "O 128 (InZn3) 3.20 -0.07 -0.13", "O 100 (In4) 3.22 0.41 0.03", "O 112 (In3Zn) 3.27 0.02 0.00", "O 159 (In3Zn) 3.31 0.34 -0.01", "In 3 (5 O, was 4 O) 3.41 -0.47 -0.47", "Zn 39 (6 O, was 5 O) 3.63 -0.33 0.04", "O 157 (In3Zn) 3.76 0.49 0.17", "O 75 (In2Zn2) 3.79 -0.39 0.01", "In 15 (5 O) 3.80 0.39 0.02", "O 122 (In2Zn2) 3.87 0.20 -0.03", "Zn 45 (4 O) 3.99 0.24 -0.05"]}, "initial-state_shifts_in_r²SCAN_of_the_cell's_89_O": {"mean_change_from_the_perfect_film_of_the_19_within_4_Å_eV": -0.01, "greatest_eV": {"here": 0.55, "at_the_same_sites_in_the_perfect_film": 0.75}, "number_over_+0.8_eV": {"here": 0, "at_the_same_sites_in_the_perfect_film": 0}}, "rough_addition_to_the_shifts_beside_the_defect_if_it_were_alone,_with_no_background_or_free_carriers,_as_a_point_charge_in_the_film's_calculated_static_permittivity_eV": -0.18, "mean_seconds_for_one_hole_on_16_vCPUs,_with_the_last_two_starting_from_r²SCAN's_orbitals": {"the start in PBEsol": 236, "r²SCAN": 477, "LAK": 600, "HSE06": 2257}, "run_times": ["r²SCAN ground state, with core levels and field gradients, in VASP, 2 runs (162 atoms): 746 to 853 s each on 16 vCPUs (AMD EPYC, Intel Xeon).", "single points with a core hole in r²SCAN, then LAK, then HSE06, in VASP, 3 runs (162 atoms): 2,484 to 4,313 s each on 16 vCPUs (AMD EPYC).", "LAK ground state, with core levels and field gradients, in VASP (162 atoms): 454 s on 16 vCPUs (AMD EPYC).", "HSE06 ground state, with core levels and field gradients, in VASP (162 atoms): 3,039 s on 16 vCPUs (AMD EPYC)."]}